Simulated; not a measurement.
{"reaction": "[Cd(H₂O)₇]²⁺ + C₂H₈N₂ ⇌ [Cd(C₂H₈N₂)(H₂O)₄]²⁺ + 3 H₂O", "what": "Binding of C₂H₈N₂, to give Cd(II) with 1 × ethylenediamine, at a net charge of +2", "ligand": {"name": "ethylenediamine", "as_a_neutral_molecule": "C₂H₈N₂", "SMILES_without_its_movable_protons,_and_with_its_donors_numbered": "[NH2:1]CC[NH2:2]"}, "about": "An equilibrium in water at 25 °C and infinite dilution, of the sort that decides what wet etches, cleans and polishes dissolve and keep in solution. A complex here has one central atom, and is given in its lowest form found, with whatever number of bound waters that has. Ions and ligands are crossed to fill series, so many of these species would really precipitate, polymerise or react further, or form too slowly to be seen, and none of that is considered.", "series": ["Binding of C₂H₈N₂, to give M(II) with 1 × ethylenediamine, at a net charge of +2", "Binding of L, with a charge of 0, to give Cd(II) with 1 × L, at a net charge of +2", "Binding of C₂H₈N₂, to give Cd(II) with n × ethylenediamine, at a net charge of +2"], "method": {"solvent": "There are two models of the water, both inside a continuum. The fuller one gives each solute 12 explicit outer waters, beyond any that are bound to its centre. The other has no outer waters. The continuum has no hydrogen bonds, and hydrates small or highly charged ions too weakly, so without outer waters a reaction that neutralises charge is often too favourable by many powers of ten.", "structures": "The learned potential OrbMol-v2, with a cheap continuum and corrections from DFT, searched the number of bound waters, the donors, the protons' places, the shape and the conformation. The lowest forms were then relaxed in B3LYP-D4 by PySCF, in C-PCM water with SMD's radii, with def2-SVP on H to F, def2-TZVP on heavier atoms (less the main groups' f functions), and diffuse functions on N, chalcogens and halogens. They were ranked by their free energy in ωB97M-V, the main method, less 8 kJ/mol for each bound water, which is our estimate of its gain from outer waters. The lowest was given outer waters, as were any close second and any likely form with one or two more bound waters, which may last only among outer ones. The lowest of those was then taken, by that method and the potential's vibrations, or by DFT's own where those were in doubt. It's used in every method. The model with no outer waters uses the form from which that cluster was begun, which needn't be its own lowest. Except under its clusters, a species is described below as it is with no outer waters.", "outer_waters": "The learned potential searched about 250 arrangements of the outer waters on that form, and B3LYP-D4 relaxed the whole of the likeliest cluster in which the solute keeps its protons and ligands. Its vibrations are from one-sided differences of DFT's forces, less the potential's estimate of their anharmonic error. A solute X has the chemical potential of X(H₂O)₁₂, less that of (H₂O)₁₂ at a twelfth of the liquid's concentration. One minimum so stands for the liquid's many arrangements. Bound waters may come off as it relaxes, which leaves more than 12 outer ones, and those further ones are subtracted at water's own chemical potential. The solute's conformation isn't searched again among the waters, so it may keep an inner hydrogen bond that they would really open. A free ligand, or an ion with only water's ligands, usually has the mean of two or three independent searches. Any CCSD(T) value with outer waters is ωB97M-V's, plus what CCSD(T) changes in the reaction without them, in which each proton is for this counted as H₃O⁺ less H₂O. There is none if a species has another form among the waters.", "free_energies": "All methods share the terms for nuclear motion: a rigid rotor with B3LYP-D4's unscaled harmonic vibrations, from differences of its forces, with Grimme's free-rotor entropy for modes under about 100 cm⁻¹. Small imaginary wavenumbers, which waters' nearly free turns often give, count as real. The terms include the spin's multiplicity and the symmetry number, which for a complex and its clusters is that of its donors on the nearest ideal polyhedron, halved if it's chiral and its ligand isn't. A linear complex has the whole molecule's, if that is larger. Other forms, conformers and orbital degeneracy aren't counted. Solutes are at 1 mol/L, and water is the pure liquid.", "energies": "Final energies are single points by PySCF, in the def2-TZVPD basis with density fitting, in SMD's continuum of water at 25 °C, with SMD18's radii for Br and I and at least 2 Å for each metal. Elements past Kr have def2's scalar-relativistic core potentials, and there is no other relativity, no spin–orbit coupling and no counterpoise correction. The second continuum is C-PCM, with 1.2 times the van der Waals radii (1.32 Å for H, and at least 2.4 Å for metals) and no surface tensions. The values in a vacuum are on the same structures. There most ions with two or more negative charges don't bind their last electrons, which only the basis holds in. CCSD(T) is a composite estimate of its basis limit in a vacuum, with ωB97M-V's solvation energy added: Hartree–Fock in quadruple zeta, MP2's correlation extrapolated from triple and quadruple zeta (both by PySCF), and Psi4's DLPNO-CCSD(T) less its local MP2 in triple zeta, with its normal cut-offs, but for a tight one on pairs and looser ones on triples. The bases are jun-cc-pV(n+d)Z for H, B to F and Al to Cl, cc-pwCVnZ for the d block, and aug-cc-pwCVnZ less its highest diffuse shell for the heavier p block, with core potentials from Cu on. The d block's outer cores and the heavier p block's d shells are correlated, and other cores are frozen. On 14 small reactions of ours, the local approximation was 0.014 eV (0.6% of their mean size) from canonical CCSD(T) on average, and at most 0.04 eV (3%), and bound every complex a little too weakly.", "water": "With outer waters, a water molecule's chemical potential is the step from (H₂O)₁₂ to (H₂O)₁₃, by the means of about 16 searches of each. Without them, it's that of one molecule in the continuum, at 55.34 mol/L.", "properties": "Charges, spins and Wiberg's bond orders are of ωB97M-V's orbitals in SMD, in intrinsic atomic orbitals that are built on the free atoms' Hartree–Fock orbitals. The frontier levels are that calculation's too, where the lowest empty one is often a diffuse state, and the dipole is about the centre of mass.", "tests": "Of 464 species that were searched again with twice the starts, 13 came out over 14 kJ/mol lower with outer waters, which is 2.5 powers of ten in a constant, and 13 as much higher. The largest fall was 25 kJ/mol. Of 925 searches of outer waters on ions that had several, 1 ended over 25 kJ/mol above their middle one, or the lower of two. Such a stray is left out, but wouldn't be noticed in a complex with a ligand, which nearly always has only one. In 189 reactions with no outer waters, ωB97M-V/def2-QZVPPD was 2.9 kJ/mol from the main method on average (4.2% of their free energies' mean size). In 189 reactions with no outer waters, ωB97M-V by Psi4 was 0.9 kJ/mol from the main method on average (1.3% of their free energies' mean size).", "runs": "The runs below include those on rival forms, whose warnings needn't apply to the forms that are used."}, "doubts": ["Some of these results are doubtful; see the notes after them."], "results": [{"model": "with 12 outer waters", "equation": "[Cd(H₂O)₇]²⁺ + C₂H₈N₂ ⇌ [Cd(C₂H₈N₂)(H₂O)₄]²⁺ + 3 H₂O", "known_error": "Against 553 binding constants that were measured, or follow from measured constants, ωB97M-V's values with 12 outer waters were 2.5 powers of ten off on average (50% of their mean size), with a mean error of +1.8. The other methods' average misses were: PBE0-D3(BJ) 3.3, r²SCAN-D4 2.9, CCSD(T) 2.5 (on 131). Between like-charged cases that differ only in the ion or the ligand, the 2741 changes were off by 67% of their measured mean size, and 92% of the 1754 of a power of ten or more had the right sign. Within one oxidation state, the 2708 changes were off by 67% of their measured mean size, and 92% of the 1736 of a power of ten or more had the right sign. The check of ωB97M-V, whose marks were 2 powers of ten, 50% and 85%, was missed. For the 172 with a ligand that we class, like this one, as binding by two donors, the mean error was +2.3, with a standard deviation of 1.8. For the 78 with this case's charges, the mean error was +2.4, with a standard deviation of 1.8. For the 25 with this ion, the mean error was +1.1, with a standard deviation of 2.6. For the 21 with this ligand, the mean error was +2.8, with a standard deviation of 1.6.", "scatter": "Independent searches of one solute's outer waters scatter by about 6 kJ/mol, which here is a standard deviation of about 1.4 in the value.", "log₁₀ K of binding": {"ωB97M-V": 8.7, "PBE0-D3(BJ)": 11.5, "r²SCAN-D4": 7.9, "CCSD(T)": 9.9}, "agreement": "The 4 methods agree in sign, and span 3.6, or 41% of ωB97M-V's value. They share the structures and the model of the water, whose errors aren't in that spread."}, {"model": "with no outer waters", "equation": "[Cd(H₂O)₇]²⁺ + C₂H₈N₂ ⇌ [Cd(C₂H₈N₂)(H₂O)₄]²⁺ + 3 H₂O", "known_error": "Against 553 binding constants that were measured, or follow from measured constants, ωB97M-V's values with no outer waters were 9.3 powers of ten off on average (185% of their mean size), with a mean error of +9.3. The other methods' average misses were: PBE0-D3(BJ) 10.0, r²SCAN-D4 10.1, LC-ωPBE-D3(BJ) 10.4, CCSD(T) 9.1 (on 188). Between like-charged cases that differ only in the ion or the ligand, the 2741 changes were off by 121% of their measured mean size, and 93% of the 1754 of a power of ten or more had the right sign. Within one oxidation state, the 2708 changes were off by 120% of their measured mean size, and 93% of the 1736 of a power of ten or more had the right sign. The check of ωB97M-V, whose marks were 2 powers of ten, 50% and 85%, was missed. For the 172 with a ligand that we class, like this one, as binding by two donors, the mean error was +9.8, with a standard deviation of 4.6. For the 78 with this case's charges, the mean error was +4.3, with a standard deviation of 3.5. For the 25 with this ion, the mean error was +6.9, with a standard deviation of 4.5. For the 21 with this ligand, the mean error was +5.5, with a standard deviation of 1.2.", "log₁₀ K of binding": {"ωB97M-V": 11.8, "PBE0-D3(BJ)": 14.0, "r²SCAN-D4": 11.2, "LC-ωPBE-D3(BJ)": 15.0, "CCSD(T)": 13.1}, "agreement": "The 5 methods agree in sign, and span 3.8, or 32% of ωB97M-V's value. They share the structures and the model of the water, whose errors aren't in that spread.", "in_another_continuum": {"ωB97M-V in C-PCM": 14.8}}], "free_energy's_parts_kJ_per_mol": {"ωB97M-V energy in a vacuum": -62.5, "ωB97M-V SMD solvation": 23.8, "B3LYP-D4 nuclear motion, with spin and symmetry": -28.8, "total with no outer waters": -67.6, "ωB97M-V change to the model with outer waters": 17.8, "total with 12 outer waters": -49.8}, "species": [{"species": "[Cd(H₂O)₇]²⁺", "spin": "singlet", "coordination_number": 7, "shape": "capped trigonal prismatic", "bonds_to_the_centre": [{"donor": "H₂O", "B3LYP-D4_lengths_Å": [2.363, 2.377, 2.39, 2.394, 2.402, 2.414, 2.434], "ωB97M-V_bond_orders": [0.1, 0.1, 0.09, 0.09, 0.09, 0.09, 0.08]}], "ωB97M-V_charges_e": {"Cd": 1.61, "H₂O, on average": 0.06}, "most_positive_proton": {"on": "O", "ωB97M-V_charge_e": 0.429, "B3LYP-D4_bond_length_Å": 0.971}, "ωB97M-V_levels_eV": {"highest filled": -11.826, "lowest empty": 0.205}, "ωB97M-V_dipole_D": 5.0, "ωB97M-V_SMD_solvation_energy_kJ_per_mol": -905.4, "CCSD_T1_diagnostic": 0.0099, "B3LYP-D4_zero_point_energy_kJ_per_mol": 440.9, "B3LYP-D4_symmetric_stretch_of_the_bonds_to_the_centre_cm⁻¹": 290, "symmetry_number": 2, "searched": {"relaxations by the learned potential": 264, "constitutions ranked by DFT": 12, "forms that DFT began to relax": 7}, "other_forms": [{"form": "[Cd(H₂O)₆]²⁺", "spin": "singlet", "shape": "octahedral", "donors": {"H₂O": 6}, "free_energy_above_it_with_no_outer_waters_kJ_per_mol": {"ωB97M-V": -4.4, "PBE0-D3(BJ)": -9.8, "r²SCAN-D4": -1.4, "LC-ωPBE-D3(BJ)": -11.4}}, {"form": "[Cd(H₂O)₅]²⁺", "spin": "singlet", "shape": "trigonal bipyramidal", "donors": {"H₂O": 5}, "free_energy_above_it_with_no_outer_waters_kJ_per_mol": {"ωB97M-V": 10.3, "PBE0-D3(BJ)": 2.7, "r²SCAN-D4": 17.3, "LC-ωPBE-D3(BJ)": -0.6}}], "forms_compared_with_outer_waters": {"about": "Each is from its own search, and as DFT left it. Their free energies are by ωB97M-V and the learned potential's vibrations, and are unsure by about 10 kJ/mol. ", "forms": [{"form": "[Cd(H₂O)₇]²⁺", "spin": "singlet", "shape": "capped trigonal prismatic", "donors": {"H₂O": 7}, "free_energy_kJ_per_mol": 0}, {"form": "[Cd(H₂O)₆]²⁺", "spin": "singlet", "shape": "octahedral", "donors": {"H₂O": 6}, "free_energy_kJ_per_mol": 0}]}, "its_clusters_with_outer_waters": [{"hydrogen_bonds_given_to_the_outer_waters": 13, "hydrogen_bonds_taken_from_them": 3, "ωB97M-V_charge_on_them_e": 0.59, "B3LYP-D4_bonds_to_the_centre_Å": {"H₂O": [2.393, 2.398, 2.408, 2.408, 2.417, 2.456, 2.457]}, "ωB97M-V_chemical_potential_less_that_with_no_outer_waters_kJ_per_mol": -9.7}, {"hydrogen_bonds_given_to_the_outer_waters": 14, "hydrogen_bonds_taken_from_them": 4, "ωB97M-V_charge_on_them_e": 0.58, "B3LYP-D4_bonds_to_the_centre_Å": {"H₂O": [2.386, 2.4, 2.403, 2.42, 2.434, 2.437, 2.493]}, "ωB97M-V_chemical_potential_less_that_with_no_outer_waters_kJ_per_mol": -15.1}]}, {"species": "C₂H₈N₂", "spin": "singlet", "most_positive_proton": {"on": "N", "ωB97M-V_charge_e": 0.289, "B3LYP-D4_bond_length_Å": 1.022}, "ωB97M-V_most_negative_donor's_charge_e": -0.72, "ωB97M-V_levels_eV": {"highest filled": -8.885, "lowest empty": 1.43}, "ωB97M-V_dipole_D": 0.48, "ωB97M-V_SMD_solvation_energy_kJ_per_mol": -39.3, "CCSD_T1_diagnostic": 0.0093, "B3LYP-D4_zero_point_energy_kJ_per_mol": 288.7, "symmetry_number": 2, "searched": {"relaxations by the learned potential": 132, "constitutions ranked by DFT": 1, "forms that DFT began to relax": 5}, "its_clusters_with_outer_waters": [{"hydrogen_bonds_given_to_the_outer_waters": 0, "hydrogen_bonds_taken_from_them": 2, "ωB97M-V_charge_on_them_e": -0.24, "ωB97M-V_chemical_potential_less_that_with_no_outer_waters_kJ_per_mol": 13.5}, {"hydrogen_bonds_given_to_the_outer_waters": 1, "hydrogen_bonds_taken_from_them": 2, "ωB97M-V_charge_on_them_e": -0.2, "ωB97M-V_chemical_potential_less_that_with_no_outer_waters_kJ_per_mol": 15.6}, {"hydrogen_bonds_given_to_the_outer_waters": 1, "hydrogen_bonds_taken_from_them": 2, "ωB97M-V_charge_on_them_e": -0.24, "ωB97M-V_chemical_potential_less_that_with_no_outer_waters_kJ_per_mol": 13.2}]}, {"species": "[Cd(C₂H₈N₂)(H₂O)₄]²⁺", "spin": "singlet", "coordination_number": 6, "shape": "octahedral", "opposite_each_other": ["H₂O and H₂O", "H₂O and amine N of C₂H₈N₂", "H₂O and amine N of C₂H₈N₂"], "bonds_to_the_centre": [{"donor": "amine N of C₂H₈N₂", "B3LYP-D4_lengths_Å": [2.328, 2.332], "ωB97M-V_bond_orders": [0.16, 0.16]}, {"donor": "H₂O", "B3LYP-D4_lengths_Å": [2.366, 2.366, 2.402, 2.409], "ωB97M-V_bond_orders": [0.1, 0.1, 0.08, 0.08]}], "ωB97M-V_charges_e": {"Cd": 1.55, "C₂H₈N₂": 0.22, "H₂O, on average": 0.06}, "most_positive_proton": {"on": "O", "ωB97M-V_charge_e": 0.431, "B3LYP-D4_bond_length_Å": 0.971}, "ωB97M-V_levels_eV": {"highest filled": -10.159, "lowest empty": 0.399}, "ωB97M-V_dipole_D": 3.42, "ωB97M-V_SMD_solvation_energy_kJ_per_mol": -828.5, "CCSD_T1_diagnostic": 0.0098, "B3LYP-D4_zero_point_energy_kJ_per_mol": 549.3, "symmetry_number": 2, "searched": {"relaxations by the learned potential": 528, "constitutions ranked by DFT": 41, "forms that DFT began to relax": 12}, "other_forms": [{"form": "[Cd(C₂H₈N₂)(H₂O)₃]²⁺", "spin": "singlet", "shape": "trigonal bipyramidal", "donors": {"amine N of C₂H₈N₂": 2, "H₂O": 3}, "free_energy_above_it_with_no_outer_waters_kJ_per_mol": {"ωB97M-V": 7.1, "PBE0-D3(BJ)": 4.3, "r²SCAN-D4": 9.5, "LC-ωPBE-D3(BJ)": 3.5}}, {"form": "[Cd(C₂H₈N₂)(H₂O)₂]²⁺", "spin": "singlet", "shape": "tetrahedral", "donors": {"amine N of C₂H₈N₂": 2, "H₂O": 2}, "free_energy_above_it_with_no_outer_waters_kJ_per_mol": {"ωB97M-V": 20.1, "PBE0-D3(BJ)": 15.5, "r²SCAN-D4": 26.8, "LC-ωPBE-D3(BJ)": 13.0}}], "B3LYP-D4_harmonic_wavenumbers_cm⁻¹": "78i 36 41 50 56 59 65 69 81 82 88 105 128 190 206 213 240 278 278 286 366 375 384 395 412 445 459 466 477 489 521 599 869 871 959 992 1002 1069 1096 1117 1268 1303 1336 1387 1417 1455 1463 1571 1574 1576 1576 1585 1587 3048 3052 3101 3112 3489 3490 3564 3566 3751 3752 3753 3754 3828 3828 3829 3831", "B3LYP-D4_atoms_Å": "Cd 0.000 0.000 0.000; N 0.137 0.982 2.107; C -0.653 2.229 2.053; C -0.396 2.984 0.751; N -0.768 2.162 -0.419; H 1.114 1.185 2.332; H -0.209 0.363 2.842; H -0.423 2.890 2.904; H -1.718 1.957 2.119; H -0.951 3.935 0.770; H 0.676 3.224 0.668; H -1.783 2.151 -0.542; H -0.374 2.552 -1.278; O 0.801 -2.180 0.453; O -0.209 -0.805 -2.215; O -2.155 -0.965 0.478; O 2.288 0.438 -0.587; H 1.700 -2.176 0.820; H 0.259 -2.635 1.119; H -0.968 -0.423 -2.686; H -0.351 -1.765 -2.245; H -2.693 -0.352 1.004; H -2.673 -1.121 -0.329; H 2.404 0.459 -1.551; H 2.564 1.318 -0.284", "forms_compared_with_outer_waters": {"about": "Each is from its own search, and as DFT left it. Their free energies are by ωB97M-V and the learned potential's vibrations, and are unsure by about 10 kJ/mol. ", "forms": [{"form": "[Cd(C₂H₈N₂)(H₂O)₄]²⁺", "spin": "singlet", "shape": "octahedral", "donors": {"amine N of C₂H₈N₂": 2, "H₂O": 4}, "free_energy_kJ_per_mol": 0}, {"form": "[Cd(C₂H₈N₂)(H₂O)₄]²⁺", "spin": "singlet", "shape": "trigonal prismatic", "donors": {"amine N of C₂H₈N₂": 2, "H₂O": 4}, "free_energy_kJ_per_mol": 2}]}, "its_clusters_with_outer_waters": [{"hydrogen_bonds_given_to_the_outer_waters": 10, "hydrogen_bonds_taken_from_them": 4, "ωB97M-V_charge_on_them_e": 0.38, "B3LYP-D4_bonds_to_the_centre_Å": {"amine N of C₂H₈N₂": [2.335, 2.349], "H₂O": [2.361, 2.363, 2.395, 2.435]}, "ωB97M-V_chemical_potential_less_that_with_no_outer_waters_kJ_per_mol": -7.6}], "the_first_cluster's_B3LYP-D4_atoms_Å": "Cd 0.000 0.000 0.000; N 0.153 0.542 2.266; C -0.721 1.699 2.531; C -0.712 2.690 1.367; N -1.159 2.040 0.121; H 1.133 0.773 2.451; H -0.097 -0.247 2.867; H -0.423 2.230 3.451; H -1.744 1.325 2.682; H -1.347 3.553 1.627; H 0.309 3.066 1.204; H -2.170 1.889 0.136; H -0.958 2.625 -0.690; O 1.327 -1.956 0.027; O -0.267 -0.176 -2.339; O -1.888 -1.458 0.211; O 2.043 1.262 -0.403; H 2.224 -1.806 0.422; H 0.848 -2.617 0.587; H -0.142 0.705 -2.787; H 0.435 -0.783 -2.667; H -2.488 -1.188 0.952; H -2.398 -1.406 -0.633; H 2.676 0.764 -0.974; H 2.485 1.312 0.479; O 3.228 0.990 2.057; H 4.004 1.525 2.281; H 3.584 0.128 1.727; O -0.434 -3.424 1.446; H -0.622 -4.383 1.314; H -1.096 -2.923 0.916; O 3.787 -0.313 -1.823; H 4.421 0.018 -2.476; H 3.189 -0.937 -2.300; O 5.595 -3.324 1.504; H 5.605 -4.070 0.884; H 6.522 -3.042 1.558; O -3.228 -0.862 2.501; H -2.503 -1.261 3.042; H -4.000 -1.427 2.655; O -2.854 -1.077 -2.307; H -2.983 -1.860 -2.863; H -1.931 -0.775 -2.490; O -0.007 2.242 -3.485; H -0.877 2.640 -3.637; H 0.437 2.827 -2.819; O 1.390 3.623 -1.588; H 0.856 4.142 -0.967; H 1.654 2.811 -1.085; O -1.001 -1.956 3.688; H -0.757 -2.609 2.988; H -1.052 -2.460 4.514; O 3.853 -1.325 0.775; H 4.503 -2.033 0.998; H 4.066 -1.018 -0.133; O 1.774 -1.972 -2.642; H 1.801 -2.809 -3.129; H 1.598 -2.198 -1.695; O -0.853 -6.134 1.146; H -1.651 -6.451 1.600; H -0.974 -6.411 0.224"}], "notes_on_the_results": {"doubts": ["C₂H₈N₂: In a cluster with outer waters: It has an imaginary wavenumber of 102i cm⁻¹, which was counted as real, so it may not be a minimum."]}, "run_times": ["a search by a learned potential (OrbMol-v2, with a cheap continuum), with single points by B3LYP-D4 in C-PCM water in PySCF, 4 runs (3 to 31 atoms): 18 to 471 s each on 8 vCPUs (AMD EPYC).", "relaxation of the likeliest forms by B3LYP-D4 in C-PCM water, in PySCF, 6 runs (16 to 31 atoms): 116 to 1,098 s each on 8 vCPUs (AMD EPYC, Intel Xeon).", "a search by a learned potential (OrbMol-v2, with a cheap continuum), with single points and forces by B3LYP-D4 in C-PCM water in PySCF, 3 runs (25 to 31 atoms): 228 to 596 s each on 8 vCPUs (AMD EPYC, Intel Xeon).", "relaxation of the likeliest forms by B3LYP-D4 in C-PCM water, in PySCF, 2 runs (3 to 12 atoms): 17 to 76 s each on 4 vCPUs (AMD EPYC).", "vibrations by B3LYP-D4 in C-PCM water, in PySCF, 2 runs (3 to 12 atoms): 5 to 132 s each on 4 vCPUs (AMD EPYC).", "def2-TZVPD single points in PySCF, in four functionals in SMD water, and in ωB97M-V also in C-PCM and a vacuum, 16 runs (3 to 31 atoms): 11 to 1,488 s each on 4 vCPUs (AMD EPYC, Intel Xeon).", "vibrations by B3LYP-D4 in C-PCM water, in PySCF, 7 runs (16 to 25 atoms): 158 to 635 s each on 16 vCPUs (AMD EPYC, Intel Xeon).", "a search of outer waters by a learned potential (OrbMol-v2, with a cheap continuum), 9 runs (48 to 64 atoms): 456 to 1,303 s each on 32 vCPUs (AMD EPYC, Intel Xeon).", "relaxation with outer waters by B3LYP-D4 in C-PCM water, in PySCF, 9 runs (48 to 64 atoms): 500 to 1,523 s each on 16 vCPUs (AMD EPYC, Intel Xeon).", "def2-TZVPD single points in PySCF, in three functionals in SMD water, 4 runs (58 to 64 atoms): 701 to 1,180 s each on 32 vCPUs (AMD EPYC, Intel Xeon).", "def2-TZVPD single points in PySCF, in three functionals in SMD water, 5 runs (48 to 55 atoms): 549 to 1,082 s each on 16 vCPUs (AMD EPYC).", "vibrations with outer waters by B3LYP-D4 in C-PCM water, in PySCF, 10 runs (48 to 61 atoms): 1,394 to 2,785 s each on 32 vCPUs (AMD EPYC, Intel Xeon).", "a search for forms with more bound waters by a learned potential (OrbMol-v2, with a cheap continuum), with single points by B3LYP-D4 in C-PCM water in PySCF (28 atoms): 77 s on 8 vCPUs (AMD EPYC)."]}